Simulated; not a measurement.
{"formula": "AgInGeTe4", "space_group": "I-4", "property": "point defect", "of": {"defect": "Sr on Ag's site"}, "method": {"name": "HSE06 supercell at one k-point, with the atoms held where r²SCAN+rVV10 left them after a search in PBEsol, and corrected for its size", "program": "VASP 6.6.1, with our DFT code for the band gap and the permittivities, and pydefect 0.10.1 for the correction"}, "notes": ["Charges from +1 to −1 were calculated, in a supercell of 56 atoms whose images lie 12.3 Å apart. There, at one mean-value k-point, away from Γ, VASP relaxed ten defect structures with PBEsol, and then, with r²SCAN+rVV10, the best at each charge that the defect held. A relaxation stops, often at its first step in the second functional, once it is predicted to gain under 4 meV more in the first or 8 meV in the second, and that gain is counted. One that runs out of steps may have up to 50 meV left. The size correction (after Kumagai and Oba) uses a static permittivity of 13.3 to 14.3 by axis.", "Only the nearest neighbours are listed, so longer bonds may be left out.", "A shallow level's depth isn't the hybrid's own, since the model takes its mass and permittivity from the study in r²SCAN.", "The remaining notes are on the crystal's structure and ground state.", "r²SCAN+rVV10 puts Cu's and Ag's filled d levels too high, so such a compound's gap is typically 0.6 to 1.1 eV too narrow, and can close.", "With spin–orbit coupling a gap in r²SCAN+rVV10 is usually too narrow, so it needn't be nearer the real one than the gap without."], "caution": "Some of these results are doubtful; see the notes after them.", "values": {"host_band_gap_eV": 1.35, "stable_charges": [1, 0], "further_charges_may_be_stable": true, "transition_levels": [{"charges": "+1/0", "above_valence_band_eV": 1.31, "below_conduction_band_eV": 0.04, "kind": "shallow donor"}]}, "structure": {"cell": {"a": 6.145, "c": 11.901}, "sites": [["Ag", "2a", 0, 0, 0], ["In", "2c", 0, 0.5, 0.25], ["Ge", "2b", 0, 0, 0.5], ["Te", "8g", 0.2054, 0.2677, 0.6329]], "relaxed_in": "r²SCAN+rVV10", "starting_structure": "a guess, made by putting other elements into another crystal's structure, and relaxing or resizing it with learned potentials"}, "ground_state": {"method": "r²SCAN+rVV10", "program": "our DFT code", "energy_above_hull_meV_per_atom": 0, "magnetic_order": "none"}, "notes_on_the_results": {"notes": ["VASP then ran HSE06 on two of the defect's structures and on the perfect cell, with the atoms held. Those are the states that were stable in r²SCAN or might become so, and the hybrid hasn't tested any other charge. The valence-band top is the perfect cell's highest level, moved by r²SCAN's step from its k-point to the true top, and the gap of 1.3 eV is HSE06's by our DFT code. These values leave out spin–orbit coupling, which narrows the ground state's gap by 0.24 eV.", "As the Fermi level rises through the gap, the defect's charge goes from +1 to 0. (+1/0) is shallow: no deeper state of its electron was found, and a hydrogen-like model with a calculated band mass of 0.52 free-electron masses binds it by roughly 0.038 eV. No negative state was found to be stable in the gap.", "Counting from the valence-band top, the study from r²SCAN+rVV10's energies, in the same gap, has (+1/0) shallow, about 0.038 eV from the conduction-band bottom by a hydrogen-like model.", "At a charge of +1, it has 4 Te at 3.15 Å, where Ag had 4 Te at 2.80 Å.", "At a charge of −1 the extra electrons spread widely from each of the search's usual starting structures that settled in PBEsol, whose conduction band lies too low. So four distorted starting structures were relaxed again at a k-point where that band lies 0.10 eV higher. None gave a settled structure with those electrons localised in the gap. A DX centre isn't ruled out."], "on_the_method": {"known_error": "Twenty donors' levels were 0.13 eV from measured ones on average, but the eight deeper than 0.1 eV were 0.3 off and the worst 1.2."}}, "run_times": {"this_property": ["Our DFT code, r²SCAN single point, 2 runs (7 atoms): 10 s (4×4×4 k-mesh) and 28 s (200 k-points) on 4 vCPUs (AMD EPYC).", "Our DFT code, r²SCAN single point with band energies, 2 runs (7 atoms, 5×5×5 k-mesh): 14 s (bands at 6 k-points) and 27 s (bands at 87 k-points) on 4 vCPUs (AMD EPYC).", "Our DFT code, HSE06 single point with band energies (7 atoms, 75 k-points, bands at 2 k-points): 72 s on 16 vCPUs (AMD EPYC).", "Our DFT code, HSE06 single point (7 atoms, 75 k-points): 80 s on 16 vCPUs (AMD EPYC).", "Our DFT code, r²SCAN single point with band energies (7 atoms, 75 k-points, bands at 4 k-points): 8 s on 4 vCPUs (AMD EPYC).", "Our DFT code, r²SCAN DFPT Γ-point phonons, permittivity and Born charges with their ground state (7 atoms, 5×5×5 k-mesh, 7×7×7 k-mesh for the density and further k-points of its own for the field's response): 2.8 min on 16 vCPUs (AMD EPYC).", "pydefect, finite-size charge corrections, 10 runs: 2 to 3 s each on 4 vCPUs, summing to 21 s.", "Its runs, timed or not, include those on the perfect crystal, and the semilocal search for the defect's structures."]}}